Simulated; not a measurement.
{"formula": "BiCrS2", "space_group": "R-3m", "property": "orbital make-up of the electronic states", "method": {"name": "r²SCAN, with Löwdin's projections of the states", "program": "our DFT code", "known_error": "In our tests on 61 crystals, our DFT code and VASP agreed within 0.05 eV on a centre and 1 point on a share nine times in ten, but another choice of orbitals often changes a share by 10 to 60% of itself, and typically moves a centre by 0.1 eV, or by 0.3 for an early metal's d and 0.7 for a metal's p."}, "notes": ["Our DFT code projects the states on free atoms' orbitals, made orthogonal by Löwdin's method, and our own script averages over energy, so counts and shares are approximate.", "A shell's centre is the mean energy of the middle 80% of its filled states, over all its element's atoms, and its marks are the means around their 10% and 90% points. Its count includes its share of the bonds, so a formally empty shell has one too.", "Energies are from the Fermi level, and states are counted down to −17 eV. A shell may have gaps between its marks, so its centre is a mean and needn't be a level. Weight in a distant band can pull a mark far out, and the centre too.", "Densities of states are of both spins, and are converged to about 5%, except beside narrow peaks and in dips. Those at the Fermi level are averaged over about 0.1 eV, so beside a steep edge they take in its tail.", "The rest of the states lies in shells that aren't named, such as most elements' outer s, or in no orbital, as between the atoms. Most metals' empty p shells aren't projected on, so their neighbours' counts and shares take in part of that weight.", "These states are calculated without spin–orbit coupling, which would split Bi 6p.", "The remaining notes are on the crystal's structure and ground state.", "Without a U, r²SCAN can turn an insulating sulfide or selenide with moments into a metal, as r²SCAN did GaV₄S₈ in our tests, though most such metals had no gap in HSE06 either.", "r²SCAN can give a metal moments that are too large, or that the real one lacks, and can choose the wrong order."], "structure": {"cell": {"a": 3.52, "c": 24.515}, "sites": [["Bi", "3a", 0, 0, 0], ["Cr", "3b", 0, 0, 0.5], ["S", "6c", 0, 0, 0.1144]], "relaxed_in": "r²SCAN", "starting_structure": "a calculated one from the Alexandria database"}, "values": {"filled_shells": {"Bi 6s": {"electrons_per_atom": 1.9, "centre_eV": -10.96, "lower_mark_eV": -13.2, "upper_mark_eV": -6.2}, "Bi 6p": {"electrons_per_atom": 2.7, "centre_eV": -3.14, "lower_mark_eV": null, "upper_mark_eV": -0.7}, "Cr 3d": {"electrons_per_atom": 4.7, "centre_eV": -2.79, "lower_mark_eV": -6.0, "upper_mark_eV": -1.3}, "S 3p": {"electrons_per_atom": 4.7, "centre_eV": -3.63, "lower_mark_eV": -5.6, "upper_mark_eV": -1.5}}, "states_at_the_fermi_level_per_eV_per_atom": 0.13, "mean_states_per_eV_per_atom_in_ranges_from_the_fermi_level": {"−1.5 to 0 eV": 0.41, "−0.3 to 0 eV": 0.13, "0 to 0.3 eV": 0.13, "0 to 1.5 eV": 0.37}, "shares_at_the_fermi_level_percent": {"Bi 6p": 77, "S 3p": 7, "Cr 3d": 6, "Bi 6s": 5, "the rest": 4}, "states_at_the_fermi_level_per_eV_per_atom_of_its_element": {"Bi 6s": 0.027, "Bi 6p": 0.4, "Cr 3d": 0.033, "S 3p": 0.019}}, "ground_state": {"method": "r²SCAN", "program": "our DFT code", "energy_above_hull_meV_per_atom": 0, "magnetic_order": "antiferromagnetic"}, "notes_on_the_results": {"notes": ["Part of Bi 6p lies far down, among the s bands, which pull its lower mark down to −8.4 eV, so that isn't given as a value.", "Within 1.5 eV of the Fermi level the density of states, per eV and atom and averaged over about 0.1 eV, is highest (0.94) at the upper end of that range. Within 1.5 eV of the Fermi level it is lowest (0.13) at the Fermi level."]}, "run_times": {"this_property": ["Our DFT code, r²SCAN single point with density of states (8 atoms, 12×12×12 k-mesh, 22×22×22 k-mesh for the density of states, spin-polarised): 93 s on 16 vCPUs (AMD EPYC)."]}}